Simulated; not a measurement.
{"material": "amorphous SiO₂/largely crystalline HfO₂ with an oxide layer of 75% Pm and 25% Ce", "family": "dipole layers between amorphous silica and largely crystalline hafnia", "design": {"dopant": "Ce", "codopant": "Pm", "share": 75}, "added_cations_1e14_per_cm2": {"Ce": 1.81, "Pm": 5.44}, "method": "Learned potentials made this structure. NEP89 quenched the two films, and PET-MAD relaxed them, and then, with every mass set to 25 u, melted the middle of the stack at 5000 K, held it at 3200 K for 4.5 ps, cooled it to 1400 K in 9 ps and then to 100 K, and relaxed it. r²SCAN in our DFT code at 500 eV (PAW, Γ point, dipole correction) then relaxed it for up to 12 steps, towards 0.12 eV/Å. Atoms tagged 0 stayed where the potentials put them, and those tagged 2 moved as one body. The undoped stacks' and crystalline oxides' values were calculated beforehand in our DFT code, with the same PAW files. A threshold shift is the vacuum step of a blank, which is the same stack with a layer of HfO₂, less this stack's. The learned potential is poor for open 4f shells, so it melted La in place of Pm, and only the DFT relaxation tells the two apart. There Pm is trivalent, with its 4f electrons held in the core, so their levels are left out of the gap.", "check_against_measurements": "This method missed its check: for six elements, differences between mean shifts were 0.32 V off, where 0.25 was allowed and predicting no change gives 0.44. That supports a large change's direction, and not its size. The other quantities are unchecked. No measured shift was compared for Ce. No measured shift was compared for Pm.", "limits": "There is no silicon channel, gate metal or fixed charge, and the layer was put at the interface by hand. The potentials have no explicit long-range electrostatics. PET-MAD's energies favour large dipoles more than r²SCAN's do, so it probably exaggerates differences between layers. The slab's free faces can set its gap. The melt's height is fixed by an assumed volume for each oxide, which the added thickness mostly repeats.", "note": "This is one small glass. Its step scatters from glass to glass by 0.6 to 1.2 V, depending on the layer, so only the mean of many is a prediction. A state's shares are as our DFT code divides it among the atoms, and another division would give other shares.", "caution": "Some of these results are doubtful; see the notes after them.", "zero_of_the_shifts": "The blank only adds HfO₂ to HfO₂, which should shift nothing, yet its vacuum step lies 0.26 ± 0.05 V from that of the stack with no layer, for an unknown cause. So the zero of these shifts is unsure by about that much, and those from the blank were mostly more negative than the measured ones.", "threshold_shift_of_all_cells_V": {"mean": -0.546, "standard_error": 0.064, "cells": 127, "mean_from_the_stack_with_no_layer": -0.279}, "r2SCAN": {"vacuum_step_hafnia_less_silica_eV": -1.586, "slab_gap_eV": 1.513, "highest_filled_state_shares": {"O": 0.93, "Si": 0.0, "Hf": 0.04, "Pm": 0.01, "Ce": 0.01}, "lowest_empty_state_shares": {"O": 0.04, "Si": 0.0, "Hf": 0.0, "Pm": 0.0, "Ce": 0.96}, "threshold_shift_V": 0.356, "largest_force_left_eV_per_angstrom": 0.301, "dopants": {"Ce": {"effective_coordination_number": 4.72, "oxygen_bond_angstrom": 2.206, "share_of_its_oxygens_on_Si": 0.0, "share_of_its_oxygens_on_Hf": 0.7}, "Pm": {"effective_coordination_number": 5.33, "oxygen_bond_angstrom": 2.371, "share_of_its_oxygens_on_Si": 0.44, "share_of_its_oxygens_on_Hf": 0.52}}, "Si_O_Si_bridges": 42, "oxygens_on_one_Si": 12, "O_O_bonds": 0}, "structure_from_the_learned_potentials": {"cell_angstrom": [10.5, 10.5, 29.0], "elements": "O Si O O Si Si O O O O O Si O Si O Si O O Si O O O O Si Si O Si O Si O Si O O O Si Si O O Si O O O Si O Si O Si Si Si O O O Si Si O O O Si O O O O O O O Si O O O O O O O O O Hf Hf O O O O O O O O Hf O O O O O O O Hf O O O O O O Hf Hf O O O O Hf O Hf Hf O O O Hf Hf O O O O Hf O O O Hf O Hf O O O Hf Hf Hf O Hf O Hf O Hf Hf Hf Hf O O Hf O O O O O Pm Ce O Pm O O O O O Pm O Pm Ce Pm Pm O", "tags": "100000110010011000101101101111001010101110010001001100001110001000001010212211122222122112221212211112211111122111121221112122222222221111221111111111111111111111111", "positions_angstrom": [[8.144, 9.5, 9.446], [5.124, 1.172, 6.048], [5.323, 3.706, 8.386], [8.865, 1.651, 5.751], [7.66, 2.62, 6.27], [10.136, 1.412, 6.721], [9.096, 5.569, 11.953], [5.373, 10.29, 9.545], [8.237, 4.099, 6.018], [4.528, 6.225, 8.392], [9.608, 8.065, 12.371], [8.641, 9.618, 7.878], [7.549, 8.554, 5.027], [3.486, 0.561, 15.699], [7.637, 3.373, 12.037], [0.167, 6.698, 8.412], [8.772, 8.165, 7.176], [3.753, 8.69, 8.853], [3.716, 10.306, 9.042], [9.89, 0.076, 7.6], [9.57, 3.865, 10.107], [6.855, 9.634, 11.698], [0.75, 8.021, 7.616], [10.203, 6.751, 11.654], [1.996, 1.488, 11.029], [2.434, 0.303, 7.912], [6.594, 9.367, 10.134], [4.874, 1.412, 15.356], [3.561, 4.143, 11.167], [3.187, 4.195, 9.63], [5.025, 7.752, 8.437], [9.002, 6.321, 5.208], [6.242, 2.065, 10.165], [10.246, 2.674, 7.75], [9.163, 3.941, 11.69], [6.013, 2.256, 8.583], [1.24, 2.327, 9.88], [3.163, 4.462, 6.989], [10.179, 2.501, 9.422], [3.135, 5.548, 11.795], [2.547, 1.538, 14.704], [3.552, 1.296, 5.668], [1.809, 5.321, 6.687], [1.092, 0.657, 12.019], [9.44, 5.14, 6.236], [1.423, 5.681, 8.24], [2.34, 0.419, 6.302], [2.398, 5.774, 13.237], [8.935, 7.883, 5.568], [7.305, 10.165, 7.154], [3.128, 0.52, 10.356], [0.906, 6.261, 12.712], [4.047, 4.688, 8.381], [1.264, 8.144, 6.067], [5.156, 1.198, 7.686], [0.493, 4.634, 5.966], [6.143, 7.873, 9.61], [6.196, 2.796, 11.601], [9.344, 1.303, 10.066], [9.471, 5.82, 7.714], [0.996, 1.225, 5.897], [10.416, 8.448, 5.163], [3.129, 6.766, 14.24], [2.024, 6.709, 5.82], [6.22, 2.295, 5.558], [6.49, 9.203, 6.106], [7.465, 2.416, 7.874], [5.609, 8.139, 6.961], [10.463, 6.964, 10.033], [2.268, 9.375, 5.78], [2.975, 2.697, 11.793], [5.518, 10.246, 5.371], [4.356, 5.067, 23.923], [0.306, 5.065, 20.376], [6.84, 10.316, 22.156], [8.315, 3.316, 23.543], [6.76, 8.791, 18.524], [0.337, 8.579, 20.406], [6.772, 5.007, 16.635], [1.59, 3.313, 22.157], [4.358, 8.565, 23.92], [6.837, 3.317, 22.16], [9.563, 3.324, 21.955], [4.358, 1.566, 23.92], [5.142, 4.036, 11.508], [5.725, 5.067, 22.45], [4.316, 10.318, 21.963], [3.018, 5.122, 19.786], [5.317, 3.301, 18.278], [1.59, 6.812, 22.159], [1.916, 1.561, 23.97], [9.61, 1.568, 23.909], [7.711, 3.05, 19.213], [0.477, 5.063, 22.442], [7.958, 0.202, 18.876], [7.17, 8.567, 23.971], [1.915, 5.06, 23.972], [10.465, 1.591, 20.114], [3.107, 8.612, 19.302], [5.415, 1.568, 20.286], [1.283, 1.654, 18.178], [0.48, 8.562, 22.44], [4.312, 6.818, 21.965], [5.509, 5.094, 20.27], [8.474, 8.313, 19.456], [6.659, 7.502, 14.456], [6.7, 4.885, 18.635], [2.481, 4.226, 13.838], [3.977, 2.725, 13.885], [0.48, 1.562, 22.439], [7.171, 1.565, 23.97], [2.81, 1.383, 19.782], [7.469, 1.811, 16.617], [9.875, 6.849, 19.819], [3.91, 3.253, 19.745], [1.916, 8.564, 23.971], [3.278, 6.496, 17.612], [6.839, 6.816, 22.161], [1.593, 10.313, 22.154], [1.685, 5.066, 17.952], [0.316, 10.196, 18.239], [7.372, 9.051, 16.645], [9.609, 5.068, 23.916], [9.542, 3.534, 19.832], [9.61, 8.564, 23.911], [8.316, 6.814, 23.544], [4.31, 3.321, 21.965], [9.563, 6.817, 21.955], [7.168, 5.066, 23.973], [3.061, 3.312, 23.549], [8.317, 10.314, 23.541], [5.728, 1.565, 22.449], [9.566, 10.316, 21.955], [3.063, 10.312, 23.546], [5.848, 6.91, 18.326], [6.517, 1.605, 18.405], [5.512, 8.623, 20.308], [4.084, 10.29, 19.868], [3.062, 6.812, 23.549], [5.728, 8.566, 22.448], [9.644, 10.125, 19.84], [5.629, 1.906, 12.848], [0.168, 3.468, 18.232], [4.15, 6.829, 19.6], [3.818, 9.51, 15.353], [10.126, 3.123, 12.656], [5.374, 10.355, 18.282], [2.656, 3.213, 18.058], [0.564, 6.796, 18.254], [9.377, 10.476, 11.882], [7.117, 3.393, 15.171], [2.7, 0.489, 17.133], [8.87, 7.001, 14.591], [10.233, 8.636, 15.794], [8.327, 0.063, 14.21], [5.105, 4.169, 14.666], [8.779, 4.539, 14.812], [8.495, 5.42, 19.326], [4.901, 6.39, 15.668], [1.193, 5.06, 16.1], [6.156, 9.764, 14.064], [9.122, 10.436, 16.27], [1.819, 8.513, 17.084], [0.486, 3.294, 14.823], [0.143, 1.525, 16.399]]}, "structure_after_r2SCAN": {"cell_angstrom": [10.5, 10.5, 29.0], "elements": "O Si O O Si Si O O O O O Si O Si O Si O O Si O O O O Si Si O Si O Si O Si O O O Si Si O O Si O O O Si O Si O Si Si Si O O O Si Si O O O Si O O O O O O O Si O O O O O O O O O Hf Hf O O O O O O O O Hf O O O O O O O Hf O O O O O O Hf Hf O O O O Hf O Hf Hf O O O Hf Hf O O O O Hf O O O Hf O Hf O O O Hf Hf Hf O Hf O Hf O Hf Hf Hf Hf O O Hf O O O O O Pm Ce O Pm O O O O O Pm O Pm Ce Pm Pm O", "tags": "100000110010011000101101101111001010101110010001001100001110001000001010212211122222122112221212211112211111122111121221112122222222221111221111111111111111111111111", "positions_angstrom": [[8.15, 9.517, 9.442], [5.124, 1.172, 6.048], [5.323, 3.706, 8.386], [8.865, 1.651, 5.751], [7.66, 2.62, 6.27], [10.136, 1.412, 6.721], [8.941, 5.771, 11.725], [5.34, 10.316, 9.539], [8.237, 4.099, 6.018], [4.528, 6.225, 8.392], [9.55, 8.204, 12.334], [8.641, 9.618, 7.878], [7.549, 8.554, 5.027], [3.639, 1.12, 15.605], [7.458, 3.703, 11.838], [0.167, 6.698, 8.412], [8.772, 8.165, 7.176], [3.753, 8.69, 8.853], [3.676, 10.304, 9.06], [9.89, 0.076, 7.6], [9.6, 3.96, 10.034], [6.855, 9.747, 11.615], [0.75, 8.021, 7.616], [10.11, 6.893, 11.588], [1.916, 1.487, 11.033], [2.434, 0.303, 7.912], [6.576, 9.399, 10.085], [4.936, 2.147, 15.587], [3.343, 4.166, 11.064], [3.152, 4.018, 9.513], [5.025, 7.752, 8.437], [9.002, 6.321, 5.208], [6.164, 2.094, 10.176], [10.246, 2.674, 7.75], [9.038, 4.158, 11.536], [6.013, 2.256, 8.583], [1.164, 2.283, 9.853], [3.163, 4.462, 6.989], [10.127, 2.539, 9.399], [2.99, 5.708, 11.333], [2.762, 1.988, 14.513], [3.552, 1.296, 5.668], [1.809, 5.321, 6.687], [0.963, 0.672, 11.987], [9.44, 5.14, 6.236], [1.423, 5.681, 8.24], [2.34, 0.419, 6.302], [2.476, 6.163, 12.812], [8.935, 7.883, 5.568], [7.305, 10.165, 7.154], [3.078, 0.528, 10.376], [0.875, 6.36, 12.514], [4.047, 4.688, 8.381], [1.264, 8.144, 6.067], [5.156, 1.198, 7.686], [0.493, 4.634, 5.966], [6.152, 7.894, 9.597], [6.092, 2.901, 11.544], [9.18, 1.434, 10.024], [9.471, 5.82, 7.714], [0.996, 1.225, 5.897], [10.416, 8.448, 5.163], [3.296, 7.281, 13.543], [2.024, 6.709, 5.82], [6.22, 2.295, 5.558], [6.49, 9.203, 6.106], [7.465, 2.416, 7.874], [5.609, 8.139, 6.961], [10.425, 7.099, 9.981], [2.268, 9.375, 5.78], [2.765, 2.782, 11.775], [5.518, 10.246, 5.371], [4.232, 5.901, 23.16], [0.227, 5.889, 19.588], [6.716, 11.15, 21.392], [8.191, 4.15, 22.779], [6.635, 9.569, 17.788], [0.174, 9.407, 19.652], [7.028, 5.979, 15.988], [1.467, 4.147, 21.393], [4.234, 9.399, 23.156], [6.714, 4.151, 21.396], [9.439, 4.159, 21.192], [4.235, 2.4, 23.156], [4.903, 4.04, 11.582], [5.602, 5.901, 21.686], [4.192, 11.152, 21.199], [2.94, 5.921, 19.103], [5.22, 4.223, 17.489], [1.467, 7.647, 21.395], [1.792, 2.395, 23.206], [9.486, 2.402, 23.145], [7.614, 3.83, 18.303], [0.353, 5.898, 21.678], [7.827, 1.009, 17.984], [7.046, 9.402, 23.207], [1.791, 5.895, 23.208], [10.318, 2.418, 19.385], [2.936, 9.39, 18.76], [5.304, 2.406, 19.429], [1.182, 2.451, 17.655], [0.356, 9.396, 21.676], [4.188, 7.652, 21.201], [5.419, 5.922, 19.558], [8.317, 9.128, 18.76], [6.466, 7.972, 14.061], [6.624, 5.687, 17.934], [2.711, 4.677, 13.55], [4.156, 3.203, 13.782], [0.357, 2.396, 21.675], [7.047, 2.399, 23.206], [2.674, 2.275, 19.261], [7.602, 2.655, 15.771], [9.731, 7.674, 19.104], [3.855, 4.06, 19.03], [1.792, 9.398, 23.207], [3.158, 7.375, 17.016], [6.716, 7.65, 21.397], [1.469, 11.148, 21.39], [1.584, 5.88, 17.415], [0.187, 11.002, 17.593], [7.392, 9.652, 15.931], [9.485, 5.903, 23.152], [9.378, 4.358, 19.071], [9.487, 9.399, 23.147], [8.192, 7.648, 22.78], [4.187, 4.156, 21.201], [9.439, 7.651, 21.191], [7.045, 5.9, 23.21], [2.937, 4.146, 22.785], [8.193, 11.149, 22.777], [5.604, 2.4, 21.685], [9.442, 11.151, 21.191], [2.939, 11.146, 22.783], [5.73, 7.691, 17.578], [6.32, 2.425, 17.385], [5.398, 9.427, 19.557], [3.909, 11.133, 19.074], [2.939, 7.646, 22.785], [5.605, 9.401, 21.684], [9.431, 10.942, 19.104], [5.635, 2.04, 12.844], [0.058, 4.289, 17.503], [4.07, 7.659, 18.923], [3.986, 10.114, 15.138], [9.827, 3.454, 12.73], [5.296, 11.094, 17.567], [2.555, 3.975, 17.392], [0.363, 7.585, 17.5], [9.32, 10.467, 11.68], [7.514, 4.395, 14.493], [2.744, 1.036, 16.984], [8.689, 7.821, 14.611], [10.254, 9.438, 15.308], [8.314, 0.438, 13.693], [5.337, 4.704, 14.367], [9.193, 5.532, 14.584], [8.349, 6.207, 18.772], [4.828, 6.909, 15.167], [1.406, 5.929, 15.524], [6.127, 10.175, 13.783], [9.173, 11.257, 15.639], [1.731, 9.248, 16.606], [0.627, 4.12, 14.491], [0.271, 2.298, 15.797]]}, "notes_on_the_results": {"known_limit": "Where our DFT code holds a lanthanide's 4f shell in the core, it uses pslibrary's PAW files with an added f projector. That projector was set by agreement with VASP, so a repeat in VASP isn't wholly independent. "}, "run_times": ["melt and quench of 2 cells with the learned potential PET-MAD, 64 runs (165 atoms): 2,588 to 6,067 s each on 4 vCPUs (AMD EPYC, Intel Xeon).", "r²SCAN relaxation in our DFT code, 128 runs (165 atoms): 529 to 2,604 s each on 16 vCPUs (AMD EPYC, Intel Xeon).", "HSE06 single point in our DFT code, 4 runs (165 atoms): 817 to 1,322 s each on 16 vCPUs (AMD EPYC, Intel Xeon)."]}